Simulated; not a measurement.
{"property": "how strain changes a hop's barrier", "host": "fcc Ag", "formula": "Ag", "defect": "Au on a site of Ag paired with a vacancy of Ag", "symbol": "Au_Ag–v_Ag", "method": "Plane-wave PAW DFT, in a supercell of 108 sites with 4×4×4 k-points, Methfessel–Paxton smearing of 0.2 eV and the defect's own symmetry, at 0 K and without vibrations, dispersion or spin–orbit coupling. The starts are the lowest form and the highest saddle of the lowest path for long-range travel that a search with elastic bands had found in r²SCAN, without strain and with an older build. That path keeps the vacancy within 4.2 Å of the guest. PBEsol relaxed the atoms to 0.005 eV/Å without strain, and to 0.01 at each strain of the series. The saddle, to twice those forces, came from a minimum-mode search on 2×2×2 k-points that tested its curvature and order once but not its ends, and was mostly followed by relaxations across that mode and our own Newton steps along it. r²SCAN and RPBE each moved the atoms again, without strain. Each method has its own lattice and elastic constants, and its cutoff's middle is 390 eV in PBEsol, 450 eV in r²SCAN and 390 eV in RPBE. Each relaxed cell was searched for lower electronic states of that symmetry. A strained one starts from the unstrained structure and magnetic order, so another form may come lower under strain. Dipoles come from the stress less the perfect supercell's, averaged over the defect's own symmetry.", "known_error": "This kind missed its check against measurements. The main methods missed five measured migration volumes, all small and four of them in metals, by 93% of their mean size on average, and one in its sign. PBEsol came within 15% on average of ten activation volumes of diffusion in Cu, Ag, Au and Al, but those are mostly the vacancy's formation. Five interstitials' anisotropies at rest in bcc metals came within 4% on average, though four were measured only as one range. No compound or saddle's anisotropy was checked. The k-mesh suits the barrier and the migration volume, in which its error mostly cancels, but is coarse for each state's own relaxation volume and dipole. ", "definitions": "Strain and stress are positive in tension. The conventional cell's a lies along x and its b in the plane of x and y, and tensors are listed as xx, yy, zz, yz, xz and xy. The elastic dipole is minus the formation energy's slope in the strain, with the atoms' chemical potentials fixed. The relaxation volume is that energy's slope in the pressure, where 1 Å³ is 6.24 meV/GPa. It's the crystal's change of volume at a fixed number of sites. An atom's listed neighbours are only its nearest, and may leave out bonds that are over about a tenth longer. So these volumes and the series leave out the new site that a vacancy's atom may take elsewhere, which its formation volume and enthalpy would include. The barrier is the saddle's energy over the lowest form's, which needn't lie beside it, and leaves out the defect's formation. The migration dipole is the saddle's less the mean over the lowest form's orientations, and a positive migration volume means that pressure raises the barrier. Under biaxial strain the crystal is a film on the named plane with a free face, and under uniaxial stress a bar along the named direction with free sides, both by linear elasticity. Slopes are for the printed orientation under each equivalent plane or direction. The series takes at each sign the one that lowers the energy most, as if the defect could turn, and does so for the form and the saddle separately, so it gives the easiest copy of this hop, which needn't be enough for long-range travel. The barrier's slopes hold only while a strain splits the lowest form's orientations by less than kT.", "notes": ["In this host even 6×6×6 k-points leave a solute's relaxation volume somewhat uncertain. ", "Another saddle on the path lay within 0.15 eV of this one, and could become the highest under strain."], "host_crystal": {"space_group": "Fm-3m", "a_b_c_Å": {"PBEsol": [4.054, 4.054, 4.054], "r²SCAN": [4.105, 4.105, 4.105], "RPBE": [4.211, 4.211, 4.211]}, "volume_per_atom_Å3": {"PBEsol": 16.65, "r²SCAN": 17.29, "RPBE": 18.67}, "bulk_modulus_GPa": {"PBEsol": 119, "r²SCAN": 103, "RPBE": 74}, "elastic_constants_in_PBEsol_GPa": {"C11": 144, "C12": 106, "C44": 53}}, "lowest_form": {"structure_in_PBEsol": {"point_group_within_0.04_Å": "mm2", "in_words": "One Au has 11 Ag at 2.83 to 2.90 Å, and lies on a site of Ag, which in the perfect crystal has 12 neighbours at a mean 2.87 Å. A site of Ag, which in the perfect crystal has 12 neighbours at a mean 2.87 Å, is empty, with 11 Ag at 2.82 to 2.84 Å and 1 Au at 2.84 Å from its middle.", "nearest_atoms_Å": ["Au 1.00 -1.00 0.00", "Ag -1.00 -0.99 1.99", "Ag 0.99 1.00 1.99", "Ag -1.00 -0.99 -1.99", "Ag 0.99 1.00 -1.99", "Ag -3.01 1.01 2.00", "Ag -1.01 3.01 2.00", "Ag -3.01 1.01 -2.00", "Ag -1.01 3.01 -2.00", "Ag -3.02 -1.00 0.00", "Ag 1.00 3.02 0.00", "Ag -3.01 3.01 0.00", "Ag 3.04 1.00 0.00", "Ag -1.00 -3.04 0.00", "Ag 3.04 -1.02 2.02", "Ag 1.02 -3.04 2.02", "Ag 3.04 -1.02 -2.02", "Ag 1.02 -3.04 -2.02", "Ag 3.05 -3.05 0.00"]}, "Bader_charges_and_volumes_in_PBEsol": "Au -0.31 e and 20.2 Å³", "elastic_dipole_eV": {"PBEsol": [-3.7, -3.7, -4.0, 0.0, 0.0, -0.1], "r²SCAN": [-3.6, -3.6, -3.9, 0.0, 0.0, -0.2], "RPBE": [-2.4, -2.4, -2.7, 0.0, 0.0, -0.2]}, "relaxation_volume_Å3": {"PBEsol": -5.2, "r²SCAN": -5.7, "RPBE": -5.3}}, "saddle": {"structure_in_PBEsol": {"point_group_within_0.04_Å": "mmm", "in_words": "One Au lies between the sites, with 4 Ag at 2.65 Å. A site of Ag, which in the perfect crystal has 12 neighbours at a mean 2.87 Å, is empty, with 7 Ag at 2.73 to 2.84 Å and 4 Ag at 3.02 Å from its middle. A second has the same distances.", "nearest_atoms_Å": ["Au 0.00 0.00 0.00", "Ag -1.05 -1.05 2.20", "Ag 1.05 1.05 2.20", "Ag -1.05 -1.05 -2.20", "Ag 1.05 1.05 -2.20", "Ag -2.92 -0.94 0.00", "Ag 0.94 2.92 0.00", "Ag 2.92 0.94 0.00", "Ag -0.94 -2.92 0.00", "Ag -2.99 2.99 0.00", "Ag 2.99 -2.99 0.00", "Ag -3.00 1.01 2.03", "Ag -1.01 3.00 2.03", "Ag 3.00 -1.01 2.03", "Ag 1.01 -3.00 2.03", "Ag -3.00 1.01 -2.03", "Ag -1.01 3.00 -2.03", "Ag 3.00 -1.01 -2.03", "Ag 1.01 -3.00 -2.03"]}, "Bader_charges_and_volumes_in_PBEsol": "Au -0.27 e and 22.7 Å³", "elastic_dipole_eV": {"PBEsol": [-3.6, -3.6, 2.3, 0.0, 0.0, -0.1], "r²SCAN": [-3.2, -3.2, 2.0, 0.0, 0.0, -0.1], "RPBE": [-1.9, -1.9, 2.5, 0.0, 0.0, -0.2]}, "relaxation_volume_Å3": {"PBEsol": -2.2, "r²SCAN": -2.3, "RPBE": -1.0}}, "hop": {"largest_moves_between_its_ends": "Au by (-2.0, 2.0, 0.0) Å", "barrier_eV": {"PBEsol": 0.83, "r²SCAN": 0.72, "RPBE": 0.61}, "migration_dipole_eV": {"PBEsol": [0.2, 0.2, 6.1, 0.0, 0.0, -0.1], "r²SCAN": [0.4, 0.4, 5.7, 0.0, 0.0, -0.1], "RPBE": [0.5, 0.5, 5.0, 0.0, 0.0, -0.2]}, "migration_volume_Å3": {"PBEsol": 3.0, "r²SCAN": 3.4, "RPBE": 4.4}, "slopes_of_the_barrier": {"meV_per_%_of_biaxial_strain": {"(1 1 1), (1 1 -1)": {"PBEsol": -26, "r²SCAN": -25, "RPBE": -25}, "(1 -1 -1), (1 -1 1)": {"PBEsol": -24, "r²SCAN": -22, "RPBE": -21}}, "meV_per_%_of_strain_under_uniaxial_stress": {"[1 0 0], [0 1 0]": {"PBEsol": 25, "r²SCAN": 22, "RPBE": 18}, "[0 0 1]": {"PBEsol": -59, "r²SCAN": -53, "RPBE": -46}}}, "classical_rates_with_an_assumed_prefactor_of_1e13_per_s": {"at_400_°C": {"log10_of_hops_per_s": {"PBEsol": 6.8, "r²SCAN": 7.6, "RPBE": 8.4}, "factor_at_1_GPa_of_pressure": {"PBEsol": 0.73, "r²SCAN": 0.7, "RPBE": 0.63}, "range_of_the_methods_in_decades": 1.7}}}, "agreement_of_the_methods": "Each of the defect's volumes and slopes has 3 methods. Of the 7 that aren't close to zero, they agree on every sign, and their range is a median 23% of the largest size.", "series_in_PBEsol": {"hydrostatic_pressure": {"volume_change_%": [-1.5, 0.0, 1.5], "pressure_GPa": [1.87, 0.0, -1.7], "lowest_form": {"mean_distance_from_Au_to_its_11_nearest_Ag_Å": [2.842, 2.856, 2.869], "mean_distance_from_an_empty_site_of_Ag_to_its_neighbours_Å": [2.812, 2.828, 2.844]}, "saddle": {"mean_distance_from_Au_to_its_4_nearest_Ag_Å": [2.642, 2.654, 2.666], "mean_distance_from_an_empty_site_of_Ag_to_its_neighbours_less_any_that_has_left_its_site_Å": [2.865, 2.88, 2.896]}, "barrier_eV": [0.868, 0.834, 0.802]}, "biaxial_strain_on_(1 1 1)_unless_another_is_named": {"strain_%": [-2.0, -1.0, 0.0, 1.0, 2.0], "stress_GPa": [-4.72, -2.18, 0.0, 1.84, 3.35], "volume_change_per_unit_strain": 1.12, "lowest_form": {"plane": ["(1 -1 -1)", "(1 -1 -1)", null, "(1 1 1)", "(1 1 1)"], "mean_distance_from_Au_to_its_11_nearest_Ag_Å": [2.833, 2.844, 2.856, 2.865, 2.874], "mean_distance_from_an_empty_site_of_Ag_to_its_neighbours_Å": [2.802, 2.815, 2.828, 2.841, 2.855]}, "saddle": {"plane": ["(1 -1 -1)", "(1 -1 -1)", null, "(1 1 1)", "(1 1 1)"], "mean_distance_from_Au_to_its_4_nearest_Ag_Å": [2.634, 2.644, 2.654, 2.662, 2.671], "mean_distance_from_an_empty_site_of_Ag_to_its_neighbours_less_any_that_has_left_its_site_Å": [2.854, 2.867, 2.88, 2.891, 2.903]}, "barrier_eV": [0.867, 0.856, 0.834, 0.811, 0.786]}, "uniaxial_stress_along_[1 0 0]_unless_another_is_named": {"strain_%": [-1.0, 0.0, 1.0], "stress_GPa": [-0.51, 0.0, 0.56], "volume_change_per_unit_strain": 0.15, "lowest_form": {"direction": ["[0 0 1]", null, "[1 0 0]"], "mean_distance_from_Au_to_its_11_nearest_Ag_Å": [2.852, 2.856, 2.856], "mean_distance_from_an_empty_site_of_Ag_to_its_neighbours_Å": [2.826, 2.828, 2.83]}, "saddle": {"direction": ["[1 0 0]", null, "[0 0 1]"], "mean_distance_from_Au_to_its_4_nearest_Ag_Å": [2.656, 2.654, 2.662], "mean_distance_from_an_empty_site_of_Ag_to_its_neighbours_less_any_that_has_left_its_site_Å": [2.878, 2.88, 2.881]}, "barrier_eV": [0.811, 0.834, 0.776]}}, "run_times": ["PBEsol relaxation and search for lower states of the perfect supercell, in the DFT code (108 atoms): 141 s on 16 vCPUs (AMD EPYC).", "PBEsol relaxation and search for lower states, in the DFT code (107 atoms): 833 s on 16 vCPUs (Intel Xeon).", "PBEsol relaxations and searches for lower states under strain of the perfect supercell, in the DFT code, 5 runs (108 atoms): 257 to 901 s each on 16 vCPUs (AMD EPYC).", "PBEsol relaxations and searches for lower states under strain, in the DFT code (107 atoms): 1,723 s on 16 vCPUs (Intel Xeon).", "PBEsol relaxations and searches for lower states under strain, in the DFT code, in which at least one calculation stopped for want of memory, 2 runs (107 atoms): 714 to 2,097 s each on 16 vCPUs (Intel Xeon).", "PBEsol relaxations and searches for lower states under strain, in the DFT code, 2 runs (107 atoms): 720 to 3,898 s each on 32 vCPUs (Intel Xeon).", "PBEsol saddle search, in the DFT code (107 atoms): 713 s on 16 vCPUs (Intel Xeon).", "PBEsol saddle search and search for lower states, in the DFT code (107 atoms): 555 s on 16 vCPUs (Intel Xeon).", "PBEsol saddle searches and searches for lower states under strain, in the DFT code, 3 runs (107 atoms): 593 to 4,747 s each on 16 vCPUs (AMD EPYC, Intel Xeon).", "r²SCAN relaxation and search for lower states of the perfect supercell, in the DFT code (108 atoms): 236 s on 16 vCPUs (AMD EPYC).", "r²SCAN relaxation and search for lower states, in the DFT code, in which at least one calculation stopped for want of memory (107 atoms): 1,294 s on 16 vCPUs (Intel Xeon).", "r²SCAN relaxation and search for lower states, in the DFT code (107 atoms): 311 s on 32 vCPUs (AMD EPYC).", "r²SCAN saddle search and search for lower states, in the DFT code (107 atoms): 671 s on 16 vCPUs (Intel Xeon).", "RPBE relaxation and search for lower states of the perfect supercell, in the DFT code (108 atoms): 69 s on 16 vCPUs (AMD EPYC).", "RPBE relaxation and search for lower states, in the DFT code (107 atoms): 505 s on 16 vCPUs (Intel Xeon).", "RPBE saddle search and search for lower states, in the DFT code (107 atoms): 417 s on 16 vCPUs (Intel Xeon)."]}